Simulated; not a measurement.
{"film": "amorphous In–Ga oxide (In:Ga = 1:2)", "defect": "an oxygen vacancy", "method": "Plane-wave PAW DFT in VASP 6.6.1, with the potentials In_d, Ga_d_GW, Zn, O and H, at 450 eV, in a periodic amorphous cell of about 72 metal atoms, made self-consistent at the one k-point (¼, ¼, ¼). Each run begins with a rough one in PBEsol, which in a charged cell gives a BRMIX warning, as it starts from neutral atoms. Every run is a single point at a structure that r²SCAN relaxed in our DFT code, in a cell that a learned potential had quenched. A defect's structure is a minimum from a search about one site. It needn't be the lowest there, nor its charge the stable one. The cell has one defect for about 100 O, and a uniform background cancels any charge. Its O are matched to the perfect film's by the least movement, which also names any vacant site, and a distance from the defect is from the nearest of that site and its H. r²SCAN and LAK are meta-GGAs, and HSE06 is a screened hybrid. A quadrupole coupling, as NMR sees it, is C_Q = eQV_zz/h, where V_zz is the largest principal value in size of the electric field gradient at the nucleus, with the atoms at rest and no spin. η is that tensor's asymmetry, from 0 to 1, and near 1 the sign of C_Q means little. Q is 2.85783 for ²H, −25.58 for ¹⁷O, 772 for ¹¹⁵In, 107 for ⁷¹Ga and 122 for ⁶⁷Zn, in mb (Pyykkö, Mol. Phys. 116, 1328, 2018), the last good to 8%. The cores are frozen, so their polarisation is left out. The atoms described are any H, any hydroxyl's O, the nearest metal to any H on metal and, where electrons are trapped, the nearby metal or pair of metals whose spheres gain most s electrons in r²SCAN. Beside an H, those must also match the metals that hold the electrons in our DFT code. If that leaves no O or no metal, the most changed one is added, which is that within 4 Å whose 1s level the defect moves most, up or down. In, Ga and Zn count as bonded to O within 2.65, 2.35 and 2.5 Å, and to H within 2.45, 2.2 and 2.25, and H to O within 1.3.", "film's_making": "The film is modelled by 8 cubic, periodic and stoichiometric cells of 180 atoms, with no surface and no hydrogen of their own. A learned potential cooled each from a melt, at 10 K/ps from 1,900 to 700 K, at no pressure. r²SCAN relaxed the cells to zero pressure, though a cube keeps a shear stress of about 1 GPa, and aged them: it put a vacancy (neutral, and +2) or a proton at each O, or a hydride beside each metal atom, relaxed, undid that and relaxed again, and kept any form that was over 0.04 eV lower with no O–O or metal–metal bond. A wider search can still find lower ones. A sputtered or ALD film isn't made so, and its structure may differ.", "known_errors": "Against PySCF's r²SCAN with all electrons in 11 small molecules, the gradients at In, Ga and Zn were on average 10 to 12% too small with the usual potentials, and 2 to 4% with semicore ones, which free the next s and p shells. With either they were about 4% too small at O, and 3% too large at H. In four cells of amorphous InGaZnO₄, semicore potentials raised In's by 10%, Ga's by 9% and Zn's by 4%. No value here is corrected for that. In five defects' cells with the usual potentials, a cutoff of 600 eV or four k-points moved an element's in r²SCAN by under 1% on average. No larger cell was tried, and no second code has repeated a film.", "lab_check": "Against seven measured couplings of Zn, Ga and O in crystalline oxides and hydroxides, r²SCAN's median miss was 20%, which misses our bar of 15%, LAK's 20% and HSE06's 18%. r²SCAN's were 20 to 26% too small at three Ga, 43% at the one Zn, and up to 17% too large at three O. With semicore potentials, which we tried afterwards, its median miss was 18%. We found none at In or H, or in a film.", "series": "Quadrupole couplings: oxygen vacancies in amorphous In–Ga oxide (In:Ga = 1:2)", "cell": {"name": "cell 7, site 124, from a later search", "atoms_with_no_defect": "In24 Ga48 O108", "side_Å": 13.11, "film's_density_g/cm³": 5.82}, "charge": "+2", "metals_about_the_vacant_site_in_the_perfect_film": "In2Ga", "atoms_within_4_Å_of_the_defect_or_described_below,_by_their_numbers_in_this_cell,_xyz_in_Å": "the vacant site: 0.00 0.00 0.00; O 102: 0.81 0.91 1.07; In 19: 0.36 1.68 -1.22; Ga 58: 1.55 -0.79 1.41; O 83: -2.31 0.32 0.10; In 11: -1.21 1.49 1.58; O 116: 1.50 0.10 -2.10; O 110: 0.00 -1.81 1.98; O 72: -0.62 -2.58 -0.85; O 111: 1.88 -2.07 0.10; In 0: 0.87 -1.90 -2.06; O 112: -0.84 2.90 0.07; In 16: -2.53 -1.75 -0.65; O 152: 3.17 0.44 0.12; Ga 25: 0.17 -3.22 0.73; Ga 36: 2.44 2.07 0.90; Ga 59: -1.72 -1.43 2.64; O 172: -0.82 1.64 -2.95; O 104: 2.10 2.76 -0.81; O 149: -2.25 0.29 2.89; Ga 61: 3.35 0.16 -1.71; O 173: -2.69 -2.36 1.41; O 117: -0.33 -1.36 -3.72", "about_this_form": ["A wider search in r²SCAN has since found a lower form at this site and charge.", "The film doesn't go back once this defect is undone, so its changes include a lasting rearrangement."], "nuclei": [{"nucleus": "¹⁷O of atom 102", "is": "the most changed O within 4 Å", "neighbours_(and_how_many_O_each_metal_has)": "Ga at 1.88 Å (4 O), Ga at 2.01 Å (5 O), In at 2.16 Å (5 O), In at 2.45 Å (5 O)", "from_the_defect_Å": 1.63, "in_the_perfect_film": "Ga at 1.94 Å (5 O), Ga at 2.03 Å (6 O), In at 2.16 Å (5 O), In at 2.36 Å (6 O)", "moved_from_there_Å": 1.05, "in_the_perfect_film_in_r²SCAN": {"C_Q_MHz": -2.31, "η": 0.93}, "C_Q_MHz": {"r²SCAN": 2.83, "LAK": 2.59, "HSE06": 2.99}, "η": {"r²SCAN": 0.21, "LAK": 0.18, "HSE06": 0.25}}, {"nucleus": "¹¹⁵In of atom 19", "is": "the most changed metal within 4 Å", "neighbours": "O at 2.08, 2.10, 2.14, 2.14 and 2.45 Å; nearest metal Ga at 2.99 Å", "from_the_defect_Å": 2.11, "in_the_perfect_film": "O at 2.09, 2.09, 2.10, 2.19 and 2.20 Å; nearest metal Ga at 3.12 Å", "moved_from_there_Å": 0.16, "in_the_perfect_film_in_r²SCAN": {"C_Q_MHz": -56, "η": 0.75}, "C_Q_MHz": {"r²SCAN": 353, "LAK": 348, "HSE06": 372}, "η": {"r²SCAN": 0.16, "LAK": 0.15, "HSE06": 0.15}}], "other_atoms_within_4_Å": {"columns": "the atom (and its neighbours), its distance from the defect in Å, C_Q in MHz in the perfect film in r²SCAN, the same here in r²SCAN, LAK and HSE06, and η here in r²SCAN", "rows": ["Ga 58 (4 O, was 6 O) 2.24 19.3 17.3 17.5 17.8 0.26", "O 83 (In2Ga) 2.34 5.39 5.73 5.41 5.92 0.31", "In 11 (5 O, was 6 O) 2.49 250 321 316 338 0.55", "O 116 (In2Ga) 2.58 4.35 4.66 4.36 4.86 0.48", "O 110 (Ga3) 2.69 4.40 5.31 5.02 5.50 0.24", "O 72 (In2Ga, was In3Ga) 2.79 2.20 3.86 3.55 4.09 0.07", "O 111 (In2Ga2) 2.80 1.43 3.25 3.13 3.35 0.40", "In 0 (5 O) 2.94 -132 141 140 149 0.62", "O 112 (In2Ga) 3.02 5.60 6.24 5.81 6.47 0.59", "In 16 (6 O, was 5 O) 3.14 302 164 162 173 0.56", "O 152 (InGa2, was InGa3) 3.20 -3.37 3.85 3.67 3.96 0.96", "Ga 25 (5 O) 3.30 11.5 20.2 20.3 20.8 0.29", "Ga 36 (5 O) 3.33 11.3 22.4 22.5 23.0 0.18", "Ga 59 (4 O) 3.46 17.5 15.1 15.0 15.5 0.76", "O 172 (InGa2) 3.47 6.14 6.35 5.84 6.62 0.23", "O 104 (In2Ga) 3.56 5.54 5.50 5.19 5.70 0.18", "O 149 (InGa2) 3.67 7.08 7.28 6.89 7.45 0.23", "Ga 61 (4 O) 3.76 16.0 -17.2 -17.2 -17.6 0.76", "O 173 (InGa2) 3.85 4.29 4.06 3.75 4.22 0.51", "O 117 (In2Ga) 3.97 4.11 3.66 3.37 3.91 0.28"]}, "run_times": ["r²SCAN ground state, with core levels and field gradients, in VASP, 2 runs (179 to 180 atoms): 566 to 750 s each on 16 vCPUs (AMD EPYC, Intel Xeon).", "LAK ground state, with core levels and field gradients, in VASP (179 atoms): 734 s on 16 vCPUs (AMD EPYC).", "HSE06 ground state, with core levels and field gradients, in VASP (179 atoms): 3,704 s on 16 vCPUs (AMD EPYC)."]}